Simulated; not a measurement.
{"formula": "K2Mo2O5(C2O4)2·2H2O", "space_group": "P2_1/c", "property": "Bader charges", "method": {"name": "r²SCAN+U+rVV10 (U = 2.7 eV on Mo), with Bader's analysis of the density", "program": "our DFT code", "known_error": "In our tests on over 100 crystals, our DFT code's and VASP's mean charges of an element differed by 0.01 e in the median, and by about 0.3 e at most, in perchlorates, where our DFT code's match a calculation with all the electrons."}, "notes": ["Sites are numbered by element in the order of the structure's list, and are given only where an element's atoms differ by 0.05 e or more.", "A Bader charge is not an oxidation state: in a salt it's usually smaller, and in an alloy it also counts how the atoms share the space.", "Our own script averages the atoms' charges, and gives any maximum of the density on a bond between two like atoms of a non-metal or metalloid to those atoms.", "The remaining notes are on the crystal's structure and ground state.", "In our tests on oxides, the gap in r²SCAN with a U missed measured ones by 0.5 eV on average, and was about as often too wide as too narrow."], "values": {"mean_charges_e": {"K": 0.9, "Mo": 2.83, "H": 0.65, "C": 1.74, "O": -1.14}, "charges_of_unlike_sites_e": {"O1": -1.11, "O2": -0.89, "O3": -0.86, "O4": -1.28, "O5": -1.23, "O6": -1.25, "O7": -1.25, "O8": -1.23}, "mean_basin_volumes_Å3": {"K": 19.2, "Mo": 9.2, "H": 1.6, "C": 5.3, "O": 16.5}}, "structure": {"cell": {"a": 7.388, "b": 14.159, "c": 6.459, "beta": 93.45}, "sites": [["K", "4e", 0.1889, 0.1365, 0.3526], ["Mo", "4e", 0.1029, 0.6083, 0.6274], ["H", "4e", 0.2606, 0.68, 0.2641], ["H", "4e", 0.2799, 0.5664, 0.2543], ["C", "4e", 0.4694, 0.6779, 0.7653], ["C", "4e", 0.4927, 0.5694, 0.754], ["O", "2a", 0, 0, 0], ["O", "4e", 0.0401, 0.198, 0.9515], ["O", "4e", 0.0621, 0.5878, 0.8794], ["O", "4e", 0.213, 0.6199, 0.3129], ["O", "4e", 0.3096, 0.7061, 0.6948], ["O", "4e", 0.3547, 0.5263, 0.6722], ["O", "4e", 0.3641, 0.0341, 0.6758], ["O", "4e", 0.4108, 0.2298, 0.6647]], "relaxed_in": "r²SCAN+U+rVV10 (U = 2.7 eV on Mo)", "starting_structure": "a measured one from the Crystallography Open Database"}, "ground_state": {"method": "r²SCAN+U+rVV10", "program": "our DFT code", "energy_above_hull_meV_per_atom": 94, "magnetic_order": "none"}, "run_times": {"this_property": ["Our DFT code, r²SCAN+U+rVV10 single point with Bader charges (54 atoms, 60 k-points): 57 s on 16 vCPUs (AMD EPYC)."]}}